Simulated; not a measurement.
{"formula": "Al2(CN2)3", "space_group": "R-3c", "property": "surface energy and band edges", "of": {"face": "(1 0 -1 1)", "termination": "N, with CN at 0.13 Å beneath it as cut"}, "method": {"name": "r²SCAN on a slab, with HSE06 for the band edges that are marked so", "program": "dft", "known_error": "In our tests on ten faces, ionisation energies were on average 0.4 eV off in HSE06 and 0.8 in r²SCAN, and up to 1.1 and 1.7 too low (MgO), and seven faces' affinities 0.3 and 0.4 eV off on average, and up to 0.9 and 1.2; the surface energy is untested."}, "notes": ["The band edges are the crystal's own, and leave out the face's states in the gap.", "The cut breaks 11.9 Al–N (1.98 to 2.04 Å) bonds per nm², for the two new faces together.", "The slab is bare and stoichiometric. A learned potential (PET-OMat) chose its cut and starting positions, from which r²SCAN relaxed it, with its middle held. A reconstruction may have been missed.", "The remaining notes are on the crystal's structure and ground state.", "The gap in r²SCAN is typically 20 to 30% too narrow, by our tests."], "values": {"surface_energy_J_per_m2": 0.67, "ionisation_energy_eV": 7.75, "electron_affinity_eV": 4.34, "ionisation_energy_hse06_eV": 8.29, "electron_affinity_hse06_eV": 4.11, "gap_at_face_eV": 2.41, "filled_surface_states_above_valence_top_eV": 1.0, "tensile_surface_stress_averaged_over_directions_N_per_m": 0.8, "outer_atoms_move_out_from_slab_middle_A": {"N": -0.17}}, "structure": {"cell": {"a": 5.429, "c": 27.472}, "sites": [["Al", "12c", 0, 0, 0.1652], ["C", "18e", 0.3137, 0, 0.25], ["N", "36f", 0.001, 0.3874, 0.54]], "relaxed_in": "r²SCAN", "starting_structure": "a calculated one from the Alexandria database", "slab": {"atoms": 110, "thickness_A": 23.2, "surface_cell": {"a": 5.43, "b": 9.68, "gamma": 106.3}}}, "ground_state": {"method": "r²SCAN", "program": "dft", "energy_above_hull_meV_per_atom": 70, "magnetic_order": "none"}, "run_times": {"this_property": ["The learned potential PET-OMat, first guess at the structure, which DFT may not use (22 atoms): 10 s on 4 vCPUs (Intel Xeon).", "The learned potential PET-OMat, screening and relaxations of candidate slabs, 4 runs: from 2.9 min (at most 128 atoms, 1 face) to 13 min (at most 128 atoms, 12 faces) on 16 vCPUs (AMD EPYC), summing to 26 min.", "r²SCAN relaxation in a fixed cell, 3 runs (cell with vacuum): from 26 s (66 atoms, 6 k-points, 6 steps) to 1.7 min (88 atoms, 4 k-points, 7 steps) on 4 vCPUs, summing to 2.7 min.", "r²SCAN relaxation in a fixed cell, 3 runs (cell with vacuum): from 27 s (110 atoms, 6 k-points, 5 steps) to 39 s (132 atoms, 4 k-points, 6 steps) on 16 vCPUs (AMD EPYC), summing to 98 s.", "r²SCAN single point, 6 runs: from 7 s (22 atoms, 72 k-points) to 47 s (88 atoms, 9 k-points, cell with vacuum) on 4 vCPUs, summing to 3.0 min.", "r²SCAN single point, 6 runs (cell with vacuum): from 6 s (66 atoms, 6 k-points) to 45 s (132 atoms, 9 k-points) on 16 vCPUs (AMD EPYC), summing to 2.4 min.", "r²SCAN single point with band energies, 3 runs (cell with vacuum): from 57 s (110 atoms, 12 k-points, bands at 18 k-points) to 73 s (132 atoms, 9 k-points, bands at 14 k-points) on 16 vCPUs (AMD EPYC), summing to 3.1 min.", "r²SCAN single point with band energies, 2 runs (22 atoms, bands at 1 k-point): 9 s (25 k-points) and 9 s (32 k-points) on 4 vCPUs (AMD EPYC).", "HSE06 single point with band energies (22 atoms, 25 k-points, bands at 2 k-points): 13 s on 16 vCPUs (AMD EPYC).", "HSE06 single point, 3 runs (cell with vacuum): from 48 s (66 atoms, 6 k-points) to 83 s (88 atoms, 4 k-points) on 16 vCPUs (AMD EPYC), summing to 3.2 min.", "Together these used 10 vCPU-hours.", "These runs were for 3 cuts of its faces together."]}}